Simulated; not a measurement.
{"formula": "CeCo2As2", "space_group": "I4/mmm", "property": "plasma frequency and Fermi velocity", "method": {"name": "r²SCAN", "program": "The DFT code and BoltzTraP2 26.3.1", "known_error": "In our tests on 28 metals, its plasma frequencies missed the measured ones by 13% in the median and were mostly too high, most of all in the magnets Fe and FeSn, at 1.7 and 2.6 times the measured."}, "notes": ["BoltzTraP2 interpolated the bands from 556 irreducible k-points. The sums over the Fermi surface are at 300 K, without spin–orbit coupling. The plasma frequency is Drude's, unscreened. All electrons are taken to have one mean free path λ, which isn't calculated. Correlations that make electrons heavier are left out.", "These are the figures of the magnetic order that is given, and can change much with that order.", "Where Ce's 4f states lie at the Fermi level, their correlation can make the real velocity and plasma frequency far lower.", "The remaining notes are on the crystal's structure and ground state.", "A real form can lie above another if it is made at high pressure or temperature. DFT can also misrank two forms, as r²SCAN puts rutile above anatase, and hcp Co above bcc.", "r²SCAN leaves the 4f electron of trivalent Ce at the Fermi level, which can make an insulator a metal. A partly filled 4f shell has several states in r²SCAN, and a calculation can end in one that is up to 0.1 eV per atom above the lowest. r²SCAN puts the magnetic metals Cr, Fe and Co too low in energy beside many of their compounds, so one that has been made can seem unstable, most of all where that element is among its competing phases.", "r²SCAN can give a metal moments that are too large, or that the real one lacks, and can choose the wrong order."], "caution": "The crystal's structure or ground state is in some doubt; see the notes after the results.", "structure": {"cell": {"a": 4.065, "c": 10.032}, "sites": [["Ce", "2a", 0, 0, 0], ["Co", "4d", 0, 0.5, 0.25], ["As", "4e", 0, 0, 0.3641]], "relaxed_in": "r²SCAN", "starting_structure": "a calculated one from the Materials Project"}, "values": {"plasma_frequency_eV": 2.94, "rms_fermi_velocity_1e5_m_per_s": 2.97, "resistivity_times_mean_free_path_1e-16_ohm_m2": 21.6, "lowest_plasma_frequency_eV": 2.92, "highest_plasma_frequency_eV": 2.98, "resistivity_times_mean_free_path_along_best_axis_1e-16_ohm_m2": 21.4, "resistivity_times_mean_free_path_along_worst_axis_1e-16_ohm_m2": 21.7, "spin_polarisation_of_current_percent": 75}, "ground_state": {"method": "r²SCAN", "program": "dft", "energy_above_hull_meV_per_atom": 41, "magnetic_order": "ferrimagnetic", "kind_of_order_is_decided_in_this_method": false}, "notes_on_the_results": {"notes": ["The plasma frequency is 2.92 eV in the ab plane and 2.98 along c, with a root mean square of 2.94.", "The resistivity times λ is 21.7 × 10⁻¹⁶ Ω m² in the ab plane and 21.4 along c, with a harmonic mean of 21.6.", "The mean plasma frequency is 2.75 eV for the majority spin and 1.03 eV for the minority spin, which add in squares. In these sums the two spins have 0.21 and 0.41 states per eV and atom, with root-mean-square velocities of 4.81 and 1.28 × 10⁵ m/s. With one relaxation time, the current's spin polarisation is 75%, in favour of the majority spin.", "The remaining notes are on the crystal's structure and ground state.", "Another structure of this formula, one built by analogy with a form of ThCo₂As₂, in space group P4/nmm, lies 18 meV per atom below the crystal.", "The magnetic order is undecided, since the lowest states are too close to rank with confidence."]}, "run_times": {"this_property": ["r²SCAN single point with band energies (5 atoms, 1,152 k-points, bands at 89 k-points, spin-polarised): 56 s on 4 vCPUs (AMD EPYC).", "r²SCAN single point with band energies, 4 runs (5 atoms, 1,152 k-points, spin-polarised): from 22 s to 29 s (both of those: bands at 320 k-points) on 16 vCPUs (AMD EPYC), summing to 1.8 min.", "BoltzTraP2, band interpolation and Boltzmann transport, 3 runs (5 atoms, 9 bands): from 9 s (89 irreducible k-points) to 11 s (264 irreducible k-points) on 4 vCPUs (AMD EPYC), summing to 30 s.", "Together these used 34 vCPU-minutes."]}}